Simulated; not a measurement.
{"material": "Im-3m Mo(100) on P2₁3 PdGa(100)", "family": "joints between two conductors", "design": {"substrate": "PdGa", "film": "Mo", "fit": 1}, "method": "One abrupt interface between two stoichiometric slabs in vacuum, at 0 K, with the film strained to the substrate. Indices are on the axes of each space group's standard setting. Each crystal was relaxed beforehand in r²SCAN+rVV10 in VASP. The learned potential PET-MAD ranked its faces and endings, and with D3 chose the arrangement, and but for magnetic metals and some other magnets set the film's thinning and inner displacements and each slab's far face, which DFT holds as they are. r²SCAN+rVV10 in our DFT code (PAW, 480 eV, dipole correction) relaxed up to 6 Å on each side of the interface, and the same atoms of each slab alone, for up to three pairs of endings. The values are those of the pair with the highest work of separation less the cost of its two cuts, which is the potential's less what the bare slabs gain in DFT.", "check_against_measurements": {"summary": "The works were compared with published values for 30 pairs. The 6 pairs of solid elements, whose values rest on estimated surface energies, were 0.27 J/m² off (root mean square), but the 24 of a metal on a carbide, nitride or boride, mostly measured as liquid drops and then raised by 28% (the median by which the solid metals' calculated surface energies exceed their liquids' measured surface tensions), were 1.3 J/m² too high on average, and their differences hardly beat predicting none (1.15 against 1.26 J/m²). The work functions of 41 faces, nearly all of elements, were 0.31 eV off, and 0.11 eV too low on average. Works between other compounds, and the distance, are unchecked. About a fifth of the library was added after this comparison: most of its magnets, ordered alloys and semimetals, every crystal of over 24 atoms, and those with Pr, Nd or a noble gas.", "properties": {"work of separation": {"bar": "missed, with an error in a change of 1.18 J/m², against a bar of 0.45 and 1.44 for predicting no change", "least_change_taken_as_resolved": "1.45 J/m²"}, "contact potential": {"bar": "missed, with an error in a change of 0.41 eV, against a bar of 0.30 and 0.82 for predicting no change", "least_change_taken_as_resolved": "0.45 eV"}}}, "warnings": ["Nothing tests how far the two crystals would react in time, or whether this interface could be grown. Other faces, endings or oxygen contents can give very different values."], "caution": "Some of these results are doubtful; see the notes after them.", "substrate": {"formula": "PdGa", "space_group": "P2_13", "lattice_lengths_A": [4.889, 4.889, 4.889], "face": "(100)", "cells_in_the_ending": 1, "outer_planes_before_relaxing": "PdGa, PdGa at 1.0 Å, PdGa at 2.5 Å", "on_the_relaxed_bare_face": "each element's outermost atom lies at a depth of 0.0 Å for Pd and 0.0 Å for Ga", "bare_work_function_eV": 4.56}, "film": {"formula": "Mo", "space_group": "Im-3m", "lattice_lengths_A": [3.149, 3.149, 3.149], "face": "(100)", "cells_in_the_ending": 1, "outer_planes_before_relaxing": "Mo, Mo at 1.6 Å", "note": "The lattice lengths are the unstrained crystal's, and the bare levels the strained film's.", "bare_work_function_eV": 4.01}, "fit": "5 cells of Mo(100) on 2 of PdGa(100), with [012] along [011], in 47.8 Å² and 80 atoms; the film is strained by −1.8% and −1.8% in the plane and +1.3% along its normal", "values": {"work_of_separation_J_per_m2": 3.61, "shortest_distance_across_A": 2.58, "contact_potential_eV": -0.56}, "standard_errors": {}, "definitions": {"work_of_separation_J_per_m2": "The energy to part the interface into two relaxed slabs, with the film still strained.", "shortest_distance_across_A": "The shortest distance between an atom of the substrate and one of the film.", "contact_potential_eV": "The film's work function less the substrate's, on the bare faces that join."}, "search": ["the learned potential PET-MAD, with D3's dispersion, relaxed 32 placings, and has a work of separation of 3.80 J/m² for this one", "PdGa ends, before relaxing and in one cell of its face, in PdGa, PdGa at 1.0 Å, PdGa at 2.5 Å"], "other_endings": [], "bonding": "shortest distance across 2.58 Å (Mo–Ga, the film's atom first); contacts within 1.17 times their covalent radii and 0.7 Å of both atoms' shortest: Mo–Ga 33.5 per nm² at 2.58–3.10 Å, Mo–Pd 23.0 per nm² at 2.69–3.31 Å", "structure": {"cell_A": [[4.889, 4.889, 0.0], [-4.889, 4.889, 0.0], [0.0, 0.0, 38.4]], "symbols": "Pd Ga Ga Pd Pd Ga Ga Pd Pd Ga Ga Pd Pd Ga Ga Pd Pd Ga Ga Pd Pd Ga Ga Pd Pd Ga Ga Pd Pd Ga Ga Pd Pd Ga Ga Pd Pd Ga Ga Pd Mo Mo Mo Mo Mo Mo Mo Mo Mo Mo Mo Mo Mo Mo Mo Mo Mo Mo Mo Mo Mo Mo Mo Mo Mo Mo Mo Mo Mo Mo Mo Mo Mo Mo Mo Mo Mo Mo Mo Mo", "substrate_atoms": 40, "positions_from_the_learned_potential_A": [[0.78, 4.26, 7.59], [1.67, 1.85, 7.54], [3.24, 4.17, 8.23], [-0.74, 6.64, 8.44], [-3.16, 5.65, 9.93], [0.75, 3.23, 9.93], [-0.78, 5.67, 10.81], [3.15, 3.18, 10.87], [0.7, 4.19, 12.28], [1.68, 1.68, 12.35], [3.17, 4.05, 13.27], [-0.72, 6.61, 13.35], [-3.1, 5.65, 14.72], [0.81, 3.23, 14.85], [-0.77, 5.64, 15.96], [3.09, 3.19, 15.98], [1.08, 4.35, 18.09], [-2.68, 6.05, 18.37], [3.87, 5.03, 18.33], [-0.29, 6.97, 18.18], [-4.11, 4.26, 7.59], [1.67, 6.74, 7.54], [-1.65, 4.17, 8.23], [-0.74, 1.75, 8.44], [1.73, 5.65, 9.93], [0.75, 8.12, 9.93], [-0.78, 0.78, 10.81], [-1.74, 3.18, 10.87], [0.7, 9.08, 12.28], [1.68, 6.57, 12.35], [-1.69, 4.17, 13.21], [-0.72, 1.75, 13.24], [1.71, 5.58, 14.69], [0.76, 8.08, 14.73], [4.13, 5.44, 15.46], [-1.67, 3.21, 15.57], [-3.92, 4.19, 17.01], [1.83, 6.49, 17.01], [-1.65, 3.38, 18.23], [0.36, 2.02, 17.06], [-1.88, 3.2, 30.86], [0.07, 2.21, 29.46], [-1.88, 3.19, 27.78], [0.07, 2.21, 26.22], [-1.88, 3.18, 24.59], [0.08, 2.2, 23.06], [-1.87, 3.18, 21.41], [0.11, 2.22, 19.9], [-2.86, 6.13, 30.86], [-0.9, 5.14, 29.46], [-2.86, 6.12, 27.78], [-0.9, 5.14, 26.22], [-2.86, 6.12, 24.59], [-0.9, 5.14, 23.08], [-2.86, 6.11, 21.4], [-0.83, 5.12, 20.01], [0.08, 7.11, 30.86], [2.03, 6.12, 29.46], [0.08, 7.1, 27.78], [2.03, 6.12, 26.22], [0.08, 7.1, 24.6], [2.04, 6.12, 23.04], [0.07, 7.11, 21.43], [2.0, 6.21, 19.87], [3.99, 5.15, 30.86], [-3.84, 4.16, 29.46], [3.99, 5.14, 27.78], [-3.84, 4.16, 26.22], [3.99, 5.14, 24.59], [-3.84, 4.17, 23.04], [3.99, 5.14, 21.36], [-3.82, 4.08, 19.89], [1.05, 4.17, 30.86], [3.01, 3.19, 29.46], [1.05, 4.16, 27.78], [3.01, 3.18, 26.22], [1.06, 4.16, 24.61], [3.01, 3.19, 23.06], [1.06, 4.16, 21.45], [2.91, 3.21, 19.96]], "relaxed_positions_A": [[0.78, 4.26, 7.59], [1.67, 1.85, 7.54], [3.24, 4.17, 8.23], [-0.74, 6.64, 8.44], [-3.16, 5.65, 9.93], [0.75, 3.23, 9.93], [-0.78, 5.67, 10.81], [3.15, 3.18, 10.87], [0.7, 4.19, 12.28], [1.68, 1.68, 12.35], [3.17, 4.09, 13.22], [-0.7, 6.65, 13.37], [-3.07, 5.65, 14.71], [0.87, 3.19, 14.82], [-0.76, 5.72, 15.89], [3.08, 3.21, 16.03], [0.77, 4.47, 17.66], [-2.62, 6.05, 18.34], [3.84, 4.95, 18.22], [-0.3, 7.05, 18.17], [-4.11, 4.26, 7.59], [1.67, 6.74, 7.54], [-1.65, 4.17, 8.23], [-0.74, 1.75, 8.44], [1.73, 5.65, 9.93], [0.75, 8.12, 9.93], [-0.78, 0.78, 10.81], [-1.74, 3.18, 10.87], [0.7, 9.08, 12.28], [1.68, 6.57, 12.35], [-1.68, 4.19, 13.19], [-0.7, 1.78, 13.26], [1.74, 5.55, 14.71], [0.87, 8.06, 14.71], [4.18, 5.4, 15.41], [-1.59, 3.26, 15.6], [-3.84, 4.2, 17.02], [1.87, 6.53, 17.01], [-1.65, 3.37, 18.26], [0.35, 1.96, 17.08], [-1.88, 3.21, 30.8], [0.08, 2.22, 29.4], [-1.88, 3.2, 27.72], [0.08, 2.22, 26.16], [-1.87, 3.19, 24.54], [0.07, 2.2, 23.01], [-1.88, 3.18, 21.34], [0.14, 2.2, 19.86], [-2.85, 6.14, 30.8], [-0.9, 5.16, 29.4], [-2.85, 6.13, 27.72], [-0.9, 5.15, 26.16], [-2.86, 6.12, 24.54], [-0.89, 5.15, 23.01], [-2.86, 6.11, 21.36], [-0.76, 5.09, 19.96], [0.08, 7.12, 30.8], [2.03, 6.13, 29.4], [0.08, 7.11, 27.72], [2.03, 6.13, 26.16], [0.08, 7.11, 24.53], [2.03, 6.15, 22.98], [0.07, 7.12, 21.36], [1.95, 6.08, 19.78], [3.99, 5.16, 30.8], [-3.83, 4.18, 29.4], [3.99, 5.15, 27.72], [-3.83, 4.18, 26.16], [3.98, 5.15, 24.53], [-3.84, 4.17, 23.01], [4.0, 5.15, 21.31], [-3.81, 4.12, 19.89], [1.06, 4.19, 30.8], [3.01, 3.2, 29.4], [1.06, 4.18, 27.72], [3.01, 3.2, 26.16], [1.05, 4.17, 24.56], [3.01, 3.2, 23.01], [1.05, 4.16, 21.45], [2.85, 3.24, 19.91]], "largest_force_eV_per_A": 0.072}, "notes_on_the_results": {"warnings": ["The joined cell has rearranged, moving an atom of Pd in PdGa by 1.6 Å, and another search could end elsewhere."]}, "run_times": ["structure search with the learned potential PET-MAD and D3 (80 atoms): 90 s on 16 vCPUs (Intel Xeon).", "r²SCAN+rVV10 relaxation of a slab in our DFT code, 3 runs (40 to 80 atoms): 64 to 182 s each on 16 vCPUs (Intel Xeon).", "r²SCAN+rVV10 single point of a slab in our DFT code, 3 runs (40 to 80 atoms): 58 to 367 s each on 16 vCPUs (Intel Xeon)."]}